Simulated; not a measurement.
{"compound": "Ni(C12H28NP2STe)2", "formula": "C24H56N2NiP4S2Te2", "g_per_mol": 874.6, "ligands_with_charges_guessed_from_their_bond_lengths": {"C12H28NP2STe": "CC(C)P(=S)(N=P([Te-])(C(C)C)C(C)C)C(C)C, bound by 1 S and 1 Te"}, "crystal": "The start is a measured structure (at 173 K, Robertson et al., 2008, doi:10.1039/b814065k; COD 7004804). As it's used here, it's in P-1 and is made of molecules, with 1 C24H56N2NiP4S2Te2 in a primitive cell.", "method": "Plane-wave PAW DFT in VASP 6.6.1, at 520 eV, without spin–orbit coupling. rev-vdW-DF2 relaxed the crystal, with its cell and in its starting symmetry unless a mode at Γ proved clearly unstable, and the free molecule. r²SCAN-D4, r²SCAN+rVV10 and, in all but the dearest crystals, PBE0-D4 are single points on those structures. The compound is taken to stay this crystal and to evaporate whole: melting, other crystal forms, the loss of a ligand and decomposition weren't calculated, so a value doesn't show that it can be sublimed. Each molecule is in a cube that keeps it over 9 Å from its images, with a dipole correction. The crystal's k-mesh is 2×2×2 for its energies, in a primitive cell of 8.3×9.5×12.6 Å. PBE0's exact exchange is cut off at 7 Å in both phases. No larger or smaller molecule was tried in the vapour. Every method shares rev-vdW-DF2's harmonic vibrations. The crystal has no thermal expansion or disorder, which overstates the entropy of sublimation and the pressure. The gas is ideal, with one conformer and any mirror image. Above its melting point the real pressure is the liquid's, which is lower. The vibrations come from finite differences, of 0.015 Å in the gas and 0.015 Å in the crystal, in a cell of 273 atoms at one k-point, with Phonopy and no dipole–dipole correction. Imaginary modes count as real, and none as under 8 cm⁻¹. By our own approximation, each group that can turn has a weak further spring, so that its entropy tends to a free rotor's and doesn't grow without limit.", "known_errors": ["In a check against measurements, rev-vdW-DF2 met our marks for enthalpies and temperatures, but missed our mark for changes between like compounds. They're mostly halides, carbonyls, cyclopentadienyls and β-diketonates, with no amide or alkoxide. Some vibrations, single points and gases' shapes were redone after its first scores.", "On 69 measured crystals the enthalpy's mean error was 13% in rev-vdW-DF2, 13% in r²SCAN-D4, 19% in r²SCAN+rVV10 and 11% in PBE0-D4, with biases of +8%, +3%, +17% and +3%. Part of that is the measurements', as two of one compound differ by 13% on average, in the 39 that have several. In rev-vdW-DF2 the change between 92 like pairs was off by 14 kJ/mol (81% of its mean size), with the right sign in 40 of the 53 changes of 10 kJ/mol or more.", "On 29, the kelvins at which a measured pressure is reached were off by 8%, 12%, 8% and 12%, in that order of methods, and the pressures by a mean 1.0, 1.6, 1.0 and 1.7 powers of ten. For the 16 metal-organics, hypothetical packings included, log10 of the calculated pressure over the measured one averaged +1.2, +1.9, +0.1 and +2.4, and 9 M(acac)3's entropies of sublimation were 12 to 20% too high, which r²SCAN+rVV10's high enthalpies offset.", "Hypothetical packings were off by 24% in 25 enthalpies and 15% in 6 temperatures, in rev-vdW-DF2. The worst temperature, ZrBr4's, was off by -44%.", "A second DFT program, our DFT code, repeated 44 early crystals' static energies on the same structures. It differed by a mean 1.5% in r²SCAN+rVV10, but was always lower in rev-vdW-DF2: by 4 to 7% for compounds with carbon, and by up to 18% for halides.", "In small crystals, 680 eV (six tested) or finer grids (five) moved the static energies by 0.6% at most. Another 3 Å on the least vacuum and the mesh's least repeat (eleven) moved them by up to 0.3%, or 2% in SbI3. A larger cell for the vibrations moved six crystals' entropies by up to 1.6%, and their lowest optical modes by up to 7%, but in 39 whose first cell had forces of over 0.04 eV/Å it moved the entropy by up to 6%, and in 17 of those a low mode by 10 to 58%. ", "For a random 30 early molecules of over 35 atoms, a longer search of the gas's shapes, from another seed, gained at most 0.6 kJ/mol (0.3% of the static energy). "], "spin": {"net_unpaired_electrons": "0", "about": "The lowest that was found in r²SCAN, for the molecule in its starting shape. It's held in both phases, with the crystal's molecules parallel.", "others_in_kJ_per_mol_above_it": {"2": 61}}, "sublimation": [{"change": "Ni(C12H28NP2STe)2, crystal → Ni(C12H28NP2STe)2, gas", "static_energy_kJ_per_mol": {"rev-vdW-DF2": 228.6, "r²SCAN-D4": 200.4, "r²SCAN+rVV10": 229.3, "PBE0-D4": 200.3, "range": "29.0 kJ/mol, 14% of their mean size"}, "enthalpy_at_298_K_kJ_per_mol": {"rev-vdW-DF2": 225.8, "r²SCAN-D4": 197.6, "r²SCAN+rVV10": 226.5, "PBE0-D4": 197.4, "range": "29.1 kJ/mol, 14% of their mean size"}, "entropy_at_298_K_and_1_bar_J_per_mol_K": 312, "zero_point_change_kJ_per_mol": -4.3}], "vapour_pressure_over_the_crystal": {"°C": [25, 300, 350, 400], "log10_Pa": {"r²SCAN-D4": [-13.3, 3.2, 4.6, 5.8], "r²SCAN+rVV10": [-18.4, 0.5, 3.5], "PBE0-D4": [-13.3, 3.2, 4.6, 5.8]}, "K_at_which_it_is_133_Pa_(1_Torr)": {"rev-vdW-DF2": 620, "r²SCAN-D4": 541, "r²SCAN+rVV10": 622, "PBE0-D4": 541, "range": "81 K, 14% of their mean size"}}, "parts_of_the_first_static_energy_kJ_per_mol": {"parting_the_rigid_molecules_in_rev-vdW-DF2": 241.1, "their_relaxing_in_the_gas_in_rev-vdW-DF2": -12.5, "the_D4_term_of_r²SCAN-D4": 139.4, "the_D4_term_of_PBE0-D4": 221.3}, "in_rev-vdW-DF2": {"mean_bonds_Å": {"measured": {"Ni–S": 2.233, "Ni–Te": 2.514}, "relaxed_crystal": {"Ni–S": 2.21, "Ni–Te": 2.509}, "gas": {"Ni–S": 2.203, "Ni–Te": 2.519}}, "crystal": {"density_g_per_cm3": 1.681, "short_contacts_between_molecules_Å": {"C···H": 2.67, "H···H": 2.22, "S···H": 2.96}, "lowest_optical_modes_at_Γ_cm-1": "39 42 48 55 60 60 64 65 68 77 85 88", "space_group": "P-1", "hall_symbol": "-P 1", "cell_Å_and_degrees": [8.331, 9.492, 12.627, 106.062, 98.803, 110.42], "fractional_sites": "Te 0.8711 0.7201 0.0033; Ni 0.0000 0.0000 0.0000; S 0.9672 0.1325 0.1633; P 0.0600 0.0654 0.2937; P 0.8079 0.7349 0.1915; N 0.9283 0.8985 0.3005; C 0.3659 0.0445 0.3999; C 0.4047 0.1807 0.2526; C 0.2401 0.3837 0.4536; C 0.9093 0.2388 0.4273; C 0.7176 0.4042 0.1299; C 0.0342 0.5943 0.2464; C 0.5160 0.6649 0.2807; C 0.5326 0.8313 0.1536; C 0.2763 0.0545 0.2883; C 0.0858 0.2214 0.4284; C 0.8380 0.5666 0.2244; C 0.5699 0.6934 0.1751; H 0.4657 0.9953 0.3851; H 0.4367 0.1648 0.4674; H 0.2699 0.9667 0.4326; H 0.5203 0.1521 0.2426; H 0.3410 0.1825 0.1702; H 0.4556 0.3025 0.3174; H 0.2385 0.4750 0.5294; H 0.3706 0.3781 0.4720; H 0.2283 0.4262 0.3810; H 0.9211 0.3226 0.5113; H 0.8752 0.2871 0.3612; H 0.7988 0.1224 0.4101; H 0.7348 0.3060 0.1538; H 0.5751 0.3807 0.1130; H 0.7559 0.3982 0.0495; H 0.0520 0.4958 0.2696; H 0.0772 0.5932 0.1679; H 0.1207 0.7097 0.3157; H 0.3789 0.6549 0.2745; H 0.5192 0.5530 0.2884; H 0.6051 0.7666 0.3595; H 0.3887 0.8019 0.1379; H 0.6057 0.9432 0.2286; H 0.5737 0.8548 0.0791; H 0.2288 0.9361 0.2186; H 0.1126 0.1706 0.4949; H 0.7992 0.5727 0.3051; H 0.4951 0.5820 0.0990"}, "gas": {"Ni(C12H28NP2STe)2": {"search": "The learned potential OrbMol-v2 relaxed 64 shaken starts, with any groups turned, and no other isomer tried. DFT relaxed the shape that it has in the crystal's start, and the potential's lowest. The second ended lower, by 5.5 kJ/mol.", "ligand_atoms_at_bonding_distance": "Ni has 2 S and 2 Te", "dipole_D": 1.29, "symmetry_within_0.3_Å": {"symmetry_number": 1, "is_chiral": true}, "lowest_modes_cm-1": "14 17 33 35 47 51 57 61 62 65 68 69", "structure_Å": "Te -0.189 2.463 0.891; Te 0.398 -2.193 -0.933; Ni 0.101 0.165 -0.105; S 1.965 -0.382 0.935; S -1.659 0.823 -1.255; P 1.498 -0.489 2.930; P -1.410 0.260 -3.215; P 0.965 2.367 3.090; P -1.308 -2.571 -2.711; N 1.289 0.910 3.699; N -1.719 -1.280 -3.588; C -1.258 -1.007 2.693; C -0.081 -1.937 4.718; C 3.099 -2.785 3.235; C 4.220 -0.541 3.555; C 0.321 0.650 -5.366; C 0.943 1.918 -3.244; C -2.455 2.739 -4.093; C -4.072 0.823 -3.732; C -0.414 4.669 3.955; C -1.375 2.421 4.610; C 3.181 3.530 4.365; C 3.457 2.908 1.919; C -0.367 -5.180 -3.205; C 0.604 -3.300 -4.601; C -3.829 -3.733 -3.079; C -3.469 -2.394 -0.960; C 0.046 -1.603 3.225; C 2.928 -1.344 3.728; C 0.292 0.665 -3.831; C -2.659 1.223 -4.172; C -0.099 3.221 4.343; C 2.497 3.416 2.997; C -0.640 -3.835 -3.886; C -2.832 -3.338 -1.983; H -2.074 -1.736 2.834; H -1.523 -0.083 3.227; H -1.194 -0.769 1.617; H -0.984 -2.547 4.880; H 0.777 -2.505 5.107; H -0.184 -1.017 5.316; H 3.297 -2.804 2.153; H 3.956 -3.250 3.748; H 2.215 -3.409 3.430; H 4.113 0.482 3.941; H 5.037 -1.032 4.107; H 4.512 -0.487 2.494; H 1.366 0.634 -5.715; H -0.152 1.552 -5.785; H -0.190 -0.232 -5.780; H 0.415 2.839 -3.532; H 1.979 1.995 -3.616; H 0.977 1.874 -2.146; H -3.257 3.246 -4.653; H -1.495 3.057 -4.522; H -2.494 3.086 -3.048; H -4.814 1.317 -4.380; H -4.263 1.138 -2.694; H -4.219 -0.264 -3.799; H -0.957 4.709 2.997; H -1.058 5.124 4.724; H 0.489 5.291 3.866; H -1.962 2.913 5.402; H -2.000 2.365 3.703; H -1.142 1.398 4.938; H 4.125 4.089 4.263; H 2.560 4.057 5.105; H 3.419 2.534 4.769; H 4.311 3.600 1.833; H 3.848 1.912 2.168; H 2.962 2.839 0.939; H 0.045 -5.892 -3.939; H -1.275 -5.630 -2.777; H 0.374 -5.068 -2.398; H 0.936 -4.023 -5.362; H 1.429 -3.145 -3.888; H 0.396 -2.344 -5.101; H -4.754 -4.116 -2.618; H -3.439 -4.517 -3.745; H -4.093 -2.859 -3.694; H -3.819 -1.469 -1.442; H -2.756 -2.111 -0.171; H -4.334 -2.889 -0.490; H 0.275 -2.517 2.647; H 2.661 -1.343 4.801; H 0.851 -0.214 -3.456; H -2.503 0.879 -5.211; H 0.520 3.205 5.259; H 2.122 4.408 2.683; H -1.450 -3.950 -4.632; H -2.470 -4.240 -1.456"}}}, "doubts": ["Some of these results are doubtful; see the notes after them."], "notes_on_the_results": {"doubts": ["Free Ni(C12H28NP2STe)2 has 1 mode under 15 cm⁻¹ in size. Unless it's only a group's turning, such a mode swings too far in the harmonic model, and each may overstate the pressure two to four times."]}, "run_times": ["r²SCAN single point on a molecule, to choose its spin, in VASP, 2 runs (91 atoms): 109 to 183 s each on 32 vCPUs (Intel Xeon).", "rev-vdW-DF2 relaxation of a crystal and its cell in VASP (91 atoms): 561 s on 16 vCPUs (AMD EPYC).", "rev-vdW-DF2 force constants of a crystal by finite differences in VASP, 22 runs (273 atoms): 2,854 to 7,967 s each on 32 vCPUs (AMD EPYC, Intel Xeon).", "phonons and free energies from the force constants, in Phonopy, 2 runs (91 atoms): 3 to 5 s each on 4 vCPUs (AMD EPYC, Intel Xeon).", "single points on a crystal, up to r²SCAN+rVV10, in VASP (91 atoms): 724 s on 16 vCPUs (AMD EPYC).", "single points on a crystal, up to PBE0, in VASP (91 atoms): 6,280 s on 16 vCPUs (AMD EPYC).", "rev-vdW-DF2 single point on a molecule in its crystal's shape, in VASP (91 atoms): 311 s on 32 vCPUs (Intel Xeon).", "a search of a molecule's shapes, with the learned potential OrbMol-v2 (91 atoms): 272 s on 8 vCPUs (Intel Xeon).", "rev-vdW-DF2 relaxation of a molecule in VASP, 2 runs (91 atoms): 1,248 to 1,535 s each on 32 vCPUs (AMD EPYC).", "rev-vdW-DF2 force constants of a molecule by finite differences in VASP, 28 runs (91 atoms): 1,557 to 2,964 s each on 32 vCPUs (AMD EPYC, Intel Xeon).", "single points on a molecule, up to r²SCAN+rVV10, in VASP (91 atoms): 1,148 s on 32 vCPUs (AMD EPYC).", "single points on a molecule, up to PBE0, in VASP (91 atoms): 1,795 s on 32 vCPUs (AMD EPYC)."]}